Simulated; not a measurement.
{"formula": "Rb2GeSb2", "space_group": "Ibam", "property": "relaxed structure and formation energy", "method": {"name": "r²SCAN+rVV10", "program": "dft"}, "notes": ["A learned potential took the relaxation's first steps, and DFT finished it. No distortion of lower symmetry was looked for, except any that an order of spins or orbitals brings, so the crystal may be unstable against one.", "The values with spin–orbit coupling rest on a further run, with no atom moved. All the others leave it out.", "The hull is built from a list of measured and predicted phases of these elements, in the same method. Most of those were relaxed by a learned potential and then loosely by DFT, which in a few left the potential's cell as it was.", "The formation energy is relative to bcc Rb, diamond Ge and rhombohedral Sb.", "Our list of phases has no other structure of this formula, so none was compared.", "Without spin–orbit coupling, a narrow gap in r²SCAN+rVV10 of a compound of Sb, Te, Hg or Tl can be too wide as well as too narrow."], "caution": "Some of these results are doubtful; see the notes after them.", "structure": {"cell": {"a": 7.592, "b": 14.602, "c": 7.119}, "sites": [["Rb", "8j", 0.1698, 0.3615, 0], ["Ge", "4a", 0, 0, 0.25], ["Sb", "8j", 0.1669, 0.1053, 0]], "relaxed_in": "r²SCAN+rVV10", "before_relaxation": {"source": "a calculated one from the Alexandria database", "space_group": "Ibam", "cell": {"a": 7.738, "b": 14.862, "c": 7.263}, "sites": [["Rb", "8j", 0.1691, 0.3619, 0], ["Ge", "4a", 0, 0, 0.25], ["Sb", "8j", 0.1633, 0.1054, 0]]}}, "values": {"formation_energy_eV_per_atom": -0.409, "energy_above_hull_meV_per_atom": 46, "cohesive_energy_eV_per_atom": 2.67, "band_gap_eV": 0.63, "gap_is_direct": false, "least_direct_gap_eV": 0.67, "density_g_per_cm3": 4.1, "volume_Å3_per_atom": 39.46, "magnetic_order": "none", "formation_energy_with_spin_orbit_eV_per_atom": -0.411, "band_gap_with_spin_orbit_eV": 0.65, "least_direct_gap_with_spin_orbit_eV": 0.68, "dimensions_of_bonding": 3, "is_polar": false, "nearest_neighbours_Å": {"Ge–Sb": 2.67, "Rb–Ge": 3.68}, "neighbours": {"Rb": "2 Ge at 3.68 Å, 6 Sb at 3.74 to 3.85 Å and 2 Rb at 4.39 Å", "Ge": "4 Sb at 2.67 Å, 2 Ge at 3.56 Å and 4 Rb at 3.68 Å", "Sb": "2 Ge at 2.67 Å (84° apart) and 6 Rb at 3.74 to 3.85 Å"}, "shortest_distances_of_other_pairs_Å": {"Sb–Sb": 3.98}, "lowest_mixture_of_other_formulas": [{"formula": "RbSb", "space_group": "P2_1/c", "share_of_atoms": 0.8, "formation_energy_eV_per_atom": -0.569, "structure_is_from": "the Materials Project"}, {"formula": "Ge", "share_of_atoms": 0.2}], "energy_above_that_mixture_meV_per_atom": 46}, "notes_on_the_results": {"notes": ["With a gap as narrow as this crystal's, r²SCAN+rVV10 can put the wrong valley lowest, as it does in Ge.", "No moments survive from a start with parallel spins.", "The band gap is indirect, from the zone-boundary point k = (0, 1, 0) to a point near k = (0, 1, 0.33). At their nearest, the two edges' k-points lie 0.29 Å⁻¹ apart. The least direct gap lies at the zone-boundary point k = (0, 1, 0). Here k is in the reciprocal axes of the conventional cell."], "on_the_method": {"known_error": "On compounds with a large volume per atom in our tests, it missed measured formation enthalpies by 0.06 eV per atom and volumes by 1.7% on average. Its competing phases and elements may have used any of our builds. Put on one zero, their energies agreed within 0.13 meV per atom in nine of ten, but about one magnetic run in fifty ended in another state."}}, "run_times": {"relaxation_and_ground_state": ["The learned potential PET-MAD, first guess at the structure, which DFT may not use (10 atoms): 14 s on 4 vCPUs (AMD EPYC).", "r²SCAN+rVV10 single point, 2 runs (10 atoms, 32 k-points): 13 s and 25 s (spin-polarised) on 4 vCPUs (Intel Xeon).", "r²SCAN+rVV10 relaxation, 2 runs (10 atoms): 5 s (96 k-points, 2 steps) and 14 s (48 k-points, 6 steps) on 16 vCPUs.", "r²SCAN+rVV10 single point with band energies, 2 runs (10 atoms, 72 k-points): 5 s (bands at 23 k-points) and 15 s (bands at 77 k-points) on 16 vCPUs.", "r²SCAN+rVV10 single point with band energies (10 atoms, 72 k-points, bands at 10 k-points): 30 s on 4 vCPUs (Intel Xeon).", "r²SCAN+rVV10+SOC single point with band energies (10 atoms, 32 k-points, bands at 11 k-points): 19 s on 16 vCPUs (Intel Xeon).", "Together these used 21 vCPU-minutes."]}}